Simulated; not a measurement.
{"formula": "SrHfO3", "space_group": "Pnma", "property": "relaxed structure and ground state", "method": {"name": "optB86b-vdW", "program": "VASP 6.6.1", "in_general": "The crystal is relaxed with density functional theory in VASP, a plane-wave PAW code, using optB86b-vdW, a nonlocal van der Waals functional, with spin. DFT starts from a learned potential's guess (PET-MAD or PET-OMat) where that lies near the starting structure, and from the starting structure too where the guess goes far. A few collinear magnetic orders are tried wherever a moment survives, and the relaxation keeps the starting symmetry unless such an order lowers it. All this is at 0 K, for perfectly ordered crystals, without zero-point energy, spin–orbit coupling or a Hubbard U. VASP gives the energies, forces and stresses, and our own optimiser moves the atoms and the cell, with the stress corrected for the finite cutoff."}, "values": {"volume_Å3_per_atom": 13.68, "density_g_per_cm3": 7.62, "formation_energy_eV_per_atom": -3.575, "band_gap_eV": 4.23, "least_direct_gap_eV": 4.23, "magnetic_order": "none"}, "structure": {"cell": {"a": 5.804, "b": 8.17, "c": 5.77}, "sites": [["Sr", "4c", 0.0284, 0.25, 0.494], ["Hf", "4a", 0, 0, 0], ["O", "4c", 0.4837, 0.25, 0.5718], ["O", "8d", 0.2158, 0.5377, 0.7157]], "relaxed_in": "optB86b-vdW", "starting_structure": "a calculated one from the Materials Project", "before_relaxation": {"space_group": "Pnma", "cell": {"a": 5.777, "b": 8.141, "c": 5.761}, "sites": [["Sr", "4c", 0.0244, 0.25, 0.4948], ["Hf", "4a", 0, 0, 0], ["O", "4c", 0.4866, 0.25, 0.5663], ["O", "8d", 0.2193, 0.5348, 0.7193]]}}, "notes_on_the_results": {"notes": ["Relaxed SrHfO₃: space group Pnma, 20 atoms in the primitive cell, 13.68 Å³ per atom, 7.62 g/cm³", "Neighbours: Sr has 10 O at 2.52 to 3.28 Å [2 more O at 3.41 Å]. Hf has 6 O at 2.09 Å [HfO₆ octahedron]. O1 has 2 Hf at 2.09 Å (156° apart) and 4 Sr (2 at 2.52 to 2.68 and 2 at 3.19 to 3.28 Å). O2 has 2 Hf at 2.09 Å (157° apart) and 3 Sr (1 at 2.55, 1 at 2.79 and 1 at 2.89 Å). The shortest Sr–Hf distance is 3.42 Å.", "Formation energy: −3.575 eV per atom, from fcc Sr (space group Fm-3m), hcp Hf (space group P6_3/mmc) and O₂ molecules.", "Magnetism: no moments survive from a start with parallel spins.", "Band gap (optB86b-vdW): 4.23 eV, direct, at Γ."]}, "run_times": {"this_calculation": ["VASP, optB86b-vdW single point, 2 runs (20 atoms): 74 s (24 k-points, spin-polarised, light settings) and 1.7 min (72 k-points) on 32 vCPUs.", "The learned potential PET-OMat, finite-difference Hessian to precondition DFT's relaxation (20 atoms): 9 s on 4 vCPUs (AMD EPYC).", "VASP, optB86b-vdW relaxation (20 atoms, 24 k-points, 3 steps): 3.3 min on 32 vCPUs (AMD EPYC).", "VASP, optB86b-vdW single point with band energies (20 atoms, 36 k-points, bands at 87 k-points): 3.3 min on 32 vCPUs (AMD EPYC).", "Together these used 5.1 vCPU-hours."]}}